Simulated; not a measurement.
{"formula": "Sc6RhSe2", "space_group": "P-62m", "property": "electric field gradients and quadrupole couplings", "method": {"name": "r²SCAN", "program": "dft", "known_error": "In our tests on 74 crystals, none a known magnet or with a U, 83 quadrupole couplings lay typically 10% from the measured ones, but small ones can be far off, and in four salts with nearly degenerate d orbitals Fe's Mössbauer splittings were mostly 1.6 to 3 times too large."}, "notes": ["The gradients are for atoms at rest. Vzz is the tensor's principal value of largest size. A coupling is the size of eQVzz/h, for the isotope's tabulated quadrupole moment Q (Stone, IAEA, INDC(NDS)-0833, 2021). A site's number counts its element's sites in the structure's order.", "The gradients are those of the magnetic state, whose order, uneven filling of the orbitals or slight distortion can give a site a gradient or an asymmetry that the structure's symmetry forbids. Where it makes a site's atoms differ, the largest is given. An NQR line leaves out the hyperfine field of that order, which would split it."], "caution": "Some of these results are doubtful; see the notes after them.", "structure": {"cell": {"a": 7.489, "c": 3.706}, "sites": [["Sc", "3f", 0.4001, 0, 0], ["Sc", "3g", 0.7494, 0, 0.5], ["Rh", "1a", 0, 0, 0], ["Se", "2d", "1/3", "2/3", 0.5]], "relaxed_in": "r²SCAN", "starting_structure": "a calculated one from the Alexandria database"}, "values": {"sites": {"Sc1": {"Vzz_1e21_V_per_m2": -3.26, "asymmetry": 0.24, "Vzz_axis": "at right angles to c (towards a neighbouring Rh)", "isotope": "45Sc", "quadrupole_coupling_size_MHz": 17.3, "highest_NQR_line_MHz": 3.7}, "Sc2": {"Vzz_1e21_V_per_m2": -3.09, "asymmetry": 0.43, "Vzz_axis": "along c", "isotope": "45Sc", "quadrupole_coupling_size_MHz": 16.4, "highest_NQR_line_MHz": 3.45}, "Rh": {"Vzz_1e21_V_per_m2": 13.0, "asymmetry": 0.0}, "Se": {"Vzz_1e21_V_per_m2": -4.91, "asymmetry": 0.0}}}, "ground_state": {"method": "r²SCAN", "program": "dft", "energy_above_hull_meV_per_atom": 83, "magnetic_order": "ferromagnetic", "kind_of_order_is_decided_in_this_method": false}, "notes_on_the_results": {"notes": ["At Rh and Se, a coarser mesh of k-points may change the gradient by up to a quarter, or by 0.04 × 10²¹ V/m² where it is small.", "The remaining notes are on the crystal's structure and ground state.", "The magnetic order is undecided, since the lowest states are too close to rank with confidence. DFT often gives a metal weak moments that the real one lacks, so this one's may not be real."]}, "run_times": {"this_property": ["r²SCAN single point with electric field gradients, 2 runs (9 atoms, spin-polarised): 64 s (1,377 k-points) and 91 s (2,662 k-points) on 16 vCPUs (AMD EPYC)."]}}